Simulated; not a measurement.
{"formula": "CaCo4Ge6", "space_group": "I-42m", "property": "electric field gradients and quadrupole couplings", "method": {"name": "r²SCAN", "program": "dft", "known_error": "In our tests on 74 crystals, 83 quadrupole couplings of various elements lay typically 10% from the measured ones, and within 25% four times in five, though small ones can be far off."}, "notes": ["The gradients are for atoms at rest. Vzz is the tensor's principal value of largest size. A coupling is the size of eQVzz/h, for the isotope's tabulated quadrupole moment Q (Stone, IAEA, INDC(NDS)-0833, 2021). A site's number counts its element's sites in the structure's order.", "The remaining notes are on the crystal's structure and ground state.", "r²SCAN puts the magnetic metals Cr, Fe and Co too low in energy beside many of their compounds, so one that has been made can seem unstable, most of all where that element is among its competing phases."], "caution": "Some of these results are doubtful; see the notes after them.", "values": {"sites": {"Ca": {"Vzz_1e21_V_per_m2": 3.61, "asymmetry": 0.0, "isotope": "43Ca", "quadrupole_coupling_size_MHz": 3.56, "highest_NQR_line_MHz": 0.763}, "Co": {"Vzz_1e21_V_per_m2": -3.72, "asymmetry": 0.73, "Vzz_axis": "at 46° to its shortest bond (to Ge)", "isotope": "59Co", "quadrupole_coupling_size_MHz": 37.7, "highest_NQR_line_MHz": 7.64}, "Ge1": {"Vzz_1e21_V_per_m2": 16.4, "asymmetry": 0.09, "isotope": "73Ge", "quadrupole_coupling_size_MHz": 77.8, "highest_NQR_line_MHz": 13.0}, "Ge2": {"Vzz_1e21_V_per_m2": -17.2, "asymmetry": 0.17, "isotope": "73Ge", "quadrupole_coupling_size_MHz": 81.5, "highest_NQR_line_MHz": 13.5}}}, "structure": {"cell": {"a": 6.226, "c": 8.524}, "sites": [["Ca", "2a", 0, 0, 0], ["Co", "8i", 0.1709, 0.1709, 0.4153], ["Ge", "4c", 0, 0.5, 0], ["Ge", "8i", 0.1783, 0.1783, 0.6987]], "relaxed_in": "r²SCAN", "starting_structure": "a calculated one from the Open Quantum Materials Database"}, "ground_state": {"method": "r²SCAN", "program": "dft", "energy_above_hull_meV_per_atom": 4, "magnetic_order": "none"}, "notes_on_the_results": {"notes": ["By Löwdin's projections, Co's d orbitals hold 8.04 electrons, and dxy + dx²−y² − (dxz + dyz)/2 − dz² is −0.13, with z along the axis of Vzz. These counts move charge from anions to cations, so they compare only between sites with like neighbours, and to about 0.03 electron. A positive imbalance makes Vzz more positive, but uneven p orbitals, which aren't counted, often outweigh it.", "At Ca, Ge1 and Ge2, a coarser mesh of k-points may change the gradient by up to a quarter, or by 0.04 × 10²¹ V/m² where it is small."]}, "run_times": {"this_property": ["r²SCAN single point with electric field gradients (11 atoms, 1,152 k-points): 17 s on 16 vCPUs (AMD EPYC).", "r²SCAN single point with electric field gradients (11 atoms, 8×8×8 k-mesh): 33 s on 4 vCPUs (AMD EPYC).", "r²SCAN single point (11 atoms, 8×8×8 k-mesh): 42 s on 4 vCPUs (AMD EPYC).", "Together these used 9.5 vCPU-minutes."]}}